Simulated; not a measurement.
{"formula": "Ba2MnO3", "space_group": "C2/c", "property": "altermagnetism and spin splitting", "method": {"name": "r²SCAN+U (U = 1.7 eV on Mn)", "program": "dft", "known_error": "Its classing of a given order agreed with a second analysis for all 137 antiferromagnets in our tests, so it is as sure as the calculated order and structure."}, "notes": ["The remaining notes are on the crystal's structure and ground state.", "A measured crystal that otherwise matches it is reported with a distortion to a lower symmetry, which the calculated one lacks.", "In our tests on oxides of divalent Mn or Ni, the gap in r²SCAN with a U was mostly too narrow, by up to 1.8 eV.", "r²SCAN+U can choose the wrong magnetic order, or give one to a crystal that really has none."], "structure": {"cell": {"a": 5.824, "b": 11.602, "c": 12.697, "beta": 93.76}, "sites": [["Ba", "8f", 0.2291, 0.2056, 0.3498], ["Ba", "8f", 0.2354, 0.1051, 0.9263], ["Mn", "8f", 0.2155, 0.4968, 0.8322], ["O", "4e", 0, 0.0051, 0.25], ["O", "4e", 0, 0.3928, 0.25], ["O", "8f", 0.1842, 0.3269, 0.8683], ["O", "8f", 0.2276, 0.0978, 0.5357]], "relaxed_in": "r²SCAN+U (U = 1.7 eV on Mn)", "starting_structure": "a measured one from the Crystallography Open Database"}, "values": {"is_altermagnet": false, "largest_spin_moment_within_a_sphere_μB": 3.85, "best_other_order_less_best_altermagnet_meV_per_magnetic_atom": -2.7}, "ground_state": {"method": "r²SCAN+U", "program": "dft", "energy_above_hull_meV_per_atom": 0, "magnetic_order": "antiferromagnetic"}, "notes_on_the_results": {"notes": ["In the calculated order, spins are opposed in all of the Mn–Mn pairs at 3.16 Å and in all at 4.03 Å. The real crystal's pattern can be another.", "It isn't an altermagnet, since an inversion takes one spin's atoms to the other's, which makes the two spins' bands the same at every k-point. Of the orders that were searched, the best altermagnet lies 2.7 meV per Mn higher. That compares the best order of each sort on the structure and k-points of the search's rougher runs, and so leaves out what each gains by relaxing.", "The remaining notes are on the crystal's structure and ground state.", "The crystal's relaxation began in space group Cc with 24 atoms in the primitive cell, and ended within 0.03 Å of the higher symmetry of space group C2/c."]}}